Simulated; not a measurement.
{"formula": "LiYF4", "space_group": "I4_1/a", "property": "the optical frequencies, with the atoms that move in each", "method": {"name": "lattice dynamics at Γ, starting from the crystal as relaxed in vdW-DF3-opt2", "program": "VASP 6.6.1", "run_in": "vdW-DF3-opt2", "as_run": ["VASP calculated the vibrations at Γ from displacements in vdW-DF3-opt2, for the relaxed crystal."], "in_general": "The harmonic frequencies at the zone centre of the primitive cell are calculated in the ground state's own method and magnetic order, for a metal or an insulator. They leave out the longitudinal shift, anharmonicity and the rest of the zone, so they can't show that a crystal is stable. Against 15 or more crystals' measurements, r²SCAN's and HSE06's highest frequency was typically 2 or 3% off, more if soft. Our DFT code gives the force constants, or VASP the forces on displaced atoms, from which our own scripts take them. The scripts impose the crystal's symmetry and the acoustic sum rule, and find the modes."}, "notes": ["VASP calculated the vibrations at Γ from displacements in vdW-DF3-opt2, for the relaxed crystal."], "values": {"lowest_optical_vibration_at_Γ_in_cm⁻¹": 140, "highest_vibration_at_Γ_without_the_longitudinal_shift_in_cm⁻¹": 473}, "structure": {"origin_choice": 2, "cell": {"a": 5.169, "c": 10.744}, "sites": [["Li", "4a", 0, 0.25, 0.125], ["Y", "4b", 0, 0.25, 0.625], ["F", "16f", 0.1644, 0.0304, 0.794]], "relaxed_in": "vdW-DF3-opt2", "starting_structure": "a measured one from the Crystallography Open Database"}, "notes_on_the_results": {"notes": ["Optical vibrations at Γ in cm⁻¹, each with the element that has the largest share of its kinetic energy: 140 (×2, 88% F), 148 (100% F), 150 (×2, 63% F), 174 (60% F), 195 (×2, 55% Y), 198 (83% F), 232 (100% F), 237 (50% Y), 246 (42% F), 254 (100% F), 286 (×2, 80% F), 315 (×2, 96% F), 321 (×2, 76% F), 323 (73% F), 355 (100% F), 357 (76% F), 365 (×2, 67% F), 369 (54% F), 371 (85% F), 424 (100% F), 432 (61% Li), 439 (100% F), 451 (×2, 87% Li), 473 (×2, 68% Li). In a polar crystal these are the transverse frequencies.", "Each element's frequency in cm⁻¹, if one of its atoms moved in every primitive cell, all in step, with the other atoms held, as a root mean square over sites and directions: Li 406, Y 210 and F 297. The root mean square of all the frequencies at Γ, with the three acoustic ones as zero, is 306 cm⁻¹."]}, "run_times": {"this_calculation": ["VASP, vdW-DF3-opt2 forces in one displaced cell for Γ phonons, 14 runs (12 atoms, 75 k-points): 87 s to 5.6 min each on 16 vCPUs, summing to 33 min."]}}